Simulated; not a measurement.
{"material": "amorphous Si₂N₂O", "defect": "interstitial O", "method": "These results are calculated by density functional theory, in the hybrid HSE06 unless a key names another functional. The film is modelled by 6 periodic cells, with no surface, which were chosen from 32 for a low energy, a wide gap and few dangling bonds. First the learned potential PET-MAD-S 1.6 quenched 1 from the melt at about 60 K/ps, with springs to keep hot anions from pairing; learned NEP potentials quenched 5 from the melt at about 4 K/ps and a chosen density, with springs against gas molecules, and the learned PET-MAD-S 1.6 annealed those. r²SCAN then aged each by keeping whichever of over 100 local disturbances lowered it, and r²SCAN+rVV10 relaxed it to zero stress. Plain r²SCAN then relaxed its atoms once more. Each site is a random hollow of a cell. The film only relaxes about the defect, and isn't melted or annealed with it. The search can move the defect by a bond or more, and to another place at each charge. Our plane-wave PAW DFT code relaxed each charge at fixed volume and spin, first in r²SCAN (500 eV) from distorted starts and from the neighbouring charges' structures, and then in HSE06 (450 eV) from the best of those, at the k-point (¼, ¼, ¼), with Γ too for the band edges. Spin–orbit coupling and zero-point motion are left out. Charged cells have Kumagai and Oba's correction, and vertical levels that of Gake et al., both in our own code, with the film's dielectric constants from perturbation theory in r²SCAN, at Γ in one to three of its cells.", "known_error": "In our tests, mostly on vacancies, H and main-group guests in oxides and nitrides, a site's thermodynamic level in HSE06 moved by 0.05 eV in VASP at the same structures (root mean square), by 0.2 in a cell four times as large, and by 0.2 with 60% more starts, which moved a mean of six sites by 0.1. Most hardly moved, and a few by 1 eV or more. Those starts moved HSE06's vertical levels by 0.4 eV, and formation energies in both HSE06 and r²SCAN by 0.2, apart from two sites in Si₃N₄. Where we compared them, HSE06's gaps of such cells lay from about 1.5 eV under measured ones (SiO₂ and AlN) to about 1 over (Nb₂O₅), so whether a level near an edge is in a real film's gap isn't settled.", "check_against_measurements": "We found no measured level of an identified defect in an amorphous nitride. In HSE06, eleven vertical levels in amorphous oxides were 0.9 eV from measured absorption, photoemission and detrapping energies (root mean square), which misses our bar of 0.6, though an absorption also has the attraction that these leave out. The error in a change was 1.2 eV, against 2.1 for predicting none. HSE06's thermodynamic levels in two silicate glasses failed against redox potentials in melts: under 80% of pairs were in order, and changes were worse than predicting none. A melt compensates each charge and these cells don't, and the errors follow the defect's charge, by about 1 eV for each unit.", "definitions": "A level is the Fermi level at which two relaxed charges are equal in energy, whatever barrier lies between them. A vertical level keeps the atoms of its first charge, and has no attraction between electron and hole. Each method's edges are its own highest filled and lowest empty levels of the same cell with nothing added. They can be tail states, and they and the film's own traps can lie on the miscoordinated atoms that a fast quench leaves. U is the level at which a charge gains an electron less that at which it loses one. It is given only at sites where every carrier is on or beside the defect, so its mean needn't be the difference of the mean levels. A carrier counts as spread if under about half of it lies in a sphere of 15 atoms' volume. So small a cell can't hold a shallow, hydrogen-like state. A state with no unpaired electron is spin-restricted. Each method has its own state of each charge, which is the lowest that it found, except that one with a spread carrier has to be 0.7 eV lower to count, and one with a carrier trapped elsewhere 0.5 eV. Charges that weren't tried can be lower, as the film itself can trap further carriers. A bond is any contact within 0.45 Å of the covalent radii's sum that no third atom bridges at over 80°. Formation energies have the Fermi level at the method's own valence edge, and exchange atoms with O₂ molecules. They leave out what the glass itself gained, where undoing the defect shows a gain.", "charges_tried": ["+1", "0", "−1", "−2"], "sites": 6, "levels": [{"charges": "+1/0", "above_valence_edge_in_hse06_ev": {"mean": 0.66, "standard_deviation": 0.65, "sites": 6}, "below_conduction_edge_in_hse06_ev": {"mean": 4.03, "standard_deviation": 0.63, "sites": 6}, "above_valence_edge_by_site_in_hse06_ev": [0.84, 0.31, 0.35, 1.68, -0.2, 0.97], "above_valence_edge_where_all_carriers_are_on_or_beside_the_defect_in_hse06_ev": {"mean": 0.32, "standard_deviation": 0.52, "sites": 3}, "above_valence_edge_in_r2scan_ev": {"mean": 0.07, "standard_deviation": 0.61, "sites": 6}, "notes_on_hse06": ["At 3 of the 6 sites a carrier lies mainly on the film's atoms beyond the defect's first neighbours at charge +1, in a trap that the film has anyway or that the defect made, or the defect has moved.", "At 1 of the 6 sites it lies below the valence edge, so charge +1 is at best metastable."]}, {"charges": "0/−1", "above_valence_edge_in_hse06_ev": {"mean": 1.96, "standard_deviation": 0.81, "sites": 6}, "below_conduction_edge_in_hse06_ev": {"mean": 2.72, "standard_deviation": 0.79, "sites": 6}, "above_valence_edge_by_site_in_hse06_ev": [1.46, 2.43, 1.11, 3.26, 2.18, 1.36], "above_valence_edge_where_all_carriers_are_on_or_beside_the_defect_in_hse06_ev": {"mean": 1.98, "standard_deviation": 0.97, "sites": 4}, "above_valence_edge_in_r2scan_ev": {"mean": 1.04, "standard_deviation": 0.78, "sites": 6}, "notes_on_hse06": ["At 2 of the 6 sites a carrier lies mainly on the film's atoms beyond the defect's first neighbours at charge −1, in a trap that the film has anyway or that the defect made, or the defect has moved."]}, {"charges": "−1/−2", "above_valence_edge_in_hse06_ev": {"mean": 1.61, "standard_deviation": 0.55, "sites": 6}, "below_conduction_edge_in_hse06_ev": {"mean": 3.07, "standard_deviation": 0.39, "sites": 6}, "above_valence_edge_by_site_in_hse06_ev": [2.27, 2.14, 0.78, 1.26, 1.56, 1.69], "above_valence_edge_where_all_carriers_are_on_or_beside_the_defect_in_hse06_ev": {"mean": 1.32, "standard_deviation": 0.4, "sites": 4}, "above_valence_edge_in_r2scan_ev": {"mean": 1.09, "standard_deviation": 0.5, "sites": 6}, "notes_on_hse06": ["At 2 of the 6 sites a carrier lies mainly on the film's atoms beyond the defect's first neighbours at charge −1, in a trap that the film has anyway or that the defect made, or the defect has moved."]}, {"charges": "0/−2", "above_valence_edge_in_hse06_ev": {"mean": 1.79, "standard_deviation": 0.5, "sites": 6}, "below_conduction_edge_in_hse06_ev": {"mean": 2.9, "standard_deviation": 0.4, "sites": 6}, "above_valence_edge_by_site_in_hse06_ev": [1.86, 2.28, 0.94, 2.26, 1.87, 1.52], "above_valence_edge_in_r2scan_ev": {"mean": 1.06, "standard_deviation": 0.47, "sites": 6}}], "vertical_levels": [{"from_charge": "+1", "to_charge": "0", "above_valence_edge_in_hse06_ev": {"mean": 1.74, "standard_deviation": 0.61, "sites": 3}, "below_conduction_edge_in_hse06_ev": {"mean": 3.08, "standard_deviation": 0.54, "sites": 3}, "above_valence_edge_by_site_in_hse06_ev": [2.17, 2.01, null, null, 1.04, null], "notes_on_hse06": ["At 3 of the 6 sites there is no value, as a carrier lay away from the defect, the orbital nearest the gap wasn't the defect's, the changed state wasn't found on it, or a calculation failed. The mean leaves such sites out."]}, {"from_charge": "0", "to_charge": "+1", "above_valence_edge_in_hse06_ev": {"mean": -0.22, "sites": 1}, "below_conduction_edge_in_hse06_ev": {"mean": 5.36, "sites": 1}, "above_valence_edge_by_site_in_hse06_ev": [-0.22, null, null, null, null, null], "notes_on_hse06": ["At 1 of the 6 sites it lies within the valence band.", "At 5 of the 6 sites there is no value, as a carrier lay away from the defect, the orbital nearest the gap wasn't the defect's, the changed state wasn't found on it, or a calculation failed. The mean leaves such sites out."]}, {"from_charge": "−1", "to_charge": "0", "above_valence_edge_in_hse06_ev": {"mean": 0.46, "sites": 1}, "below_conduction_edge_in_hse06_ev": {"mean": 4.32, "sites": 1}, "above_valence_edge_by_site_in_hse06_ev": [null, null, null, 0.46, null, null], "notes_on_hse06": ["At 5 of the 6 sites there is no value, as a carrier lay away from the defect, the orbital nearest the gap wasn't the defect's, the changed state wasn't found on it, or a calculation failed. The mean leaves such sites out."]}, {"from_charge": "−1", "to_charge": "−2", "above_valence_edge_in_hse06_ev": {"mean": 3.38, "standard_deviation": 0.4, "sites": 4}, "below_conduction_edge_in_hse06_ev": {"mean": 1.2, "standard_deviation": 0.53, "sites": 4}, "above_valence_edge_by_site_in_hse06_ev": [null, null, 3.69, 3.77, 3.01, 3.06], "notes_on_hse06": ["At 2 of the 6 sites there is no value, as a carrier lay away from the defect, the orbital nearest the gap wasn't the defect's, the changed state wasn't found on it, or a calculation failed. The mean leaves such sites out."]}], "u_by_charge_in_hse06_ev": {"0": {"mean": 2.38, "sites": 1}, "−1": {"mean": -0.66, "standard_deviation": 0.98, "sites": 4}}, "states_in_hse06": [{"charge": "+1", "sites_by_where_its_carriers_lie": {"on or beside the defect": 3, "some trapped elsewhere in the film": 3}, "sites_where_it_is_the_lowest_of_the_charges_tried_somewhere_in_the_gap": 5, "sites_by_unpaired_electrons": {"1": 6}, "sites_by_element_with_most_spin": {"N": 6}, "sites_with_a_new_bond_between_anions": {"N–O": 4, "N–N": 2}, "formation_energy_in_hse06_ev": {"mean": -1.21, "standard_deviation": 1.07, "sites": 6}, "formation_energy_in_r2scan_ev": {"mean": -0.69, "standard_deviation": 1.03, "sites": 6}}, {"charge": "0", "sites_by_where_its_carriers_lie": {"on or beside the defect": 6}, "sites_where_it_is_the_lowest_of_the_charges_tried_somewhere_in_the_gap": 6, "sites_by_unpaired_electrons": {"0": 6}, "sites_with_a_new_bond_between_anions": {"N–O": 3, "N–N": 3}, "formation_energy_in_hse06_ev": {"mean": -0.55, "standard_deviation": 0.94, "sites": 6}, "formation_energy_in_r2scan_ev": {"mean": -0.62, "standard_deviation": 0.91, "sites": 6}}, {"charge": "−1", "sites_by_where_its_carriers_lie": {"on or beside the defect": 4, "some trapped elsewhere in the film": 2}, "sites_where_it_is_the_lowest_of_the_charges_tried_somewhere_in_the_gap": 2, "sites_by_unpaired_electrons": {"1": 6}, "sites_by_element_with_most_spin": {"N": 5, "O": 1}, "formation_energy_in_hse06_ev": {"mean": 1.41, "standard_deviation": 0.6, "sites": 6}, "formation_energy_in_r2scan_ev": {"mean": 0.42, "standard_deviation": 0.54, "sites": 6}}, {"charge": "−2", "sites_where_it_is_the_lowest_of_the_charges_tried_somewhere_in_the_gap": 6, "sites_by_unpaired_electrons": {"0": 6}, "formation_energy_in_hse06_ev": {"mean": 3.03, "standard_deviation": 0.71, "sites": 6}, "formation_energy_in_r2scan_ev": {"mean": 1.51, "standard_deviation": 0.61, "sites": 6}}], "film": {"cells": 6, "atoms_in_a_cell": {"N": 44, "O": 22, "Si": 44}, "atoms_of_all_its_cells_by_number_of_bonds_in_r2scan": {"N": {"2": 3, "3": 257, "4": 4}, "O": {"2": 128, "3": 4}, "Si": {"4": 259, "5": 5}}, "density_in_r2scan_rvv10_g_per_cm3": 2.84, "static_dielectric_constant_in_r2scan": 6.31, "electronic_dielectric_constant_in_r2scan": 3.33, "gap_in_hse06_ev": 4.68, "gap_in_r2scan_ev": 3.73, "cells_found_to_trap_one_hole_stably_with_nothing_added_in_hse06": "6 of 6", "level_of_that_hole_above_valence_edge_in_hse06_ev": {"mean": 0.44, "standard_deviation": 0.3, "sites": 6}, "cells_found_to_trap_one_electron_stably_with_nothing_added_in_hse06": "6 of 6", "level_of_that_electron_above_valence_edge_in_hse06_ev": {"mean": 3.75, "standard_deviation": 0.5, "sites": 6}}, "run_times": ["a batch of r²SCAN relaxations in our DFT code, 162 runs (110 to 111 atoms): 11 to 1,208 s each on 16 vCPUs (AMD EPYC, Intel Xeon).", "a batch of r²SCAN single points in our DFT code, 6 runs (110 atoms): 8 to 13 s each on 16 vCPUs (AMD EPYC).", "a batch of HSE06 relaxations in our DFT code, 51 runs (2 to 111 atoms): 22 to 877 s each on 16 vCPUs (AMD EPYC, Intel Xeon).", "a batch of HSE06 single points in our DFT code, 12 runs (110 to 111 atoms): 23 to 372 s each on 16 vCPUs (AMD EPYC, Intel Xeon)."]}